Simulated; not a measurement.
{"formula": "MgPt3O6", "space_group": "Cmmm", "property": "large polarons", "method": {"name": "r²SCAN, by Fröhlich's model and Feynman's solution of it, from the band masses, the Born charges and the vibrations at Γ", "program": "dft", "known_error": "In our tests on six simple semiconductors and halides, the electrons' coupling lay within 20% of the value that follows from measurements in five (listed by Devreese, arXiv:cond-mat/0004497) and was half of it in CuCl (whose measured phonon we took from memory), and holes, edges of d or f bands and compounds of Pb, Bi or Po weren't tested."}, "notes": ["Spin–orbit coupling is left out. Where an edge is made of the levels of Pt, other than s levels, it can change that carrier's mass severalfold, and the other values change with the mass.", "Masses are in electron masses, at the polar phonons' energy from each band edge, and α is the Fröhlich coupling. The model leaves out short-range forces, which can trap a carrier whatever its α.", "Here k is in the reciprocal vectors of the cell that is given."], "caution": "Some of these results are doubtful; see the notes after them.", "values": {"electron_frohlich_coupling": 0.738, "electron_polaron_binding_meV": 31, "electron_polaron_mass_m_e": 2.3, "hole_frohlich_coupling": 0.854, "hole_polaron_binding_meV": 35, "hole_polaron_mass_m_e": 1.1, "mean_longitudinal_polar_phonon_meV": 41}, "structure": {"cell": {"a": 7.094, "b": 9.909, "c": 3.187}, "sites": [["Mg", "2a", 0, 0, 0], ["Pt", "2b", 0.5, 0, 0], ["Pt", "4f", 0.25, 0.25, 0.5], ["O", "4j", 0, 0.1482, 0.5], ["O", "8p", 0.2129, 0.3727, 0]], "relaxed_in": "r²SCAN", "starting_structure": "a calculated one from the Materials Project"}, "ground_state": {"method": "r²SCAN", "program": "dft", "energy_above_hull_meV_per_atom": 0, "magnetic_order": "none"}, "notes_on_the_results": {"notes": ["ε∞ is 10.30 and ε₀ is 14.3, and 1/ε∞ − 1/ε₀, as a mean over directions, is 0.0281. The longitudinal polar modes that screen most lie between 19 and 83 meV. One mean stands for them only roughly.", "Electrons, at a point near k = (0, 0.56, 0.5): the conductivity mass is 2.0, and α uses ⟨√m⟩² = 1.8. Summed over the polar modes, α is 0.74, and with a mean phonon of 41 meV the length √(ħ/2mω) is 7.2 Å. The polaron is bound by 30.7 meV, and its mass is 2.3. Another valley at a point near k = (0.01, 1, 0.35), 0.06 eV further from the gap, is left out.", "Holes, at the zone-boundary point k = (0, 1, 0.5): the conductivity mass is 0.81, and α uses ⟨√m⟩² = 2.1. Summed over the polar modes, α is 0.85, and with a mean phonon of 41 meV the length √(ħ/2mω) is 6.7 Å. The polaron is bound by 35.2 meV, and its mass is 1.1. With the band's anisotropy, the coupling adds to the polaron's mass, to first order, as α = 1.56 would in a round band. By direction and band, the masses run from about 0.28 to 26 or more, so one mass stands for them only roughly. Many carriers would lie further from the edge than the band was followed, so the conductivity mass and the polaron's mass are rough.", "Each band within 0.12 eV of an edge is calculated out to 0.4 Å⁻¹ from it, and interpolated smoothly between the calculated directions. The conductivity mass is from the carriers' mean squared speed in those bands, by Boltzmann's weights. Their kT is set to two fifths of the phonons' energy, so that a parabolic band's current would be carried at that energy.", "For the coupling and the range of masses, a band is taken as a parabola in each direction, which understates α and the polaron's mass where it flattens further out. Where it doesn't reach the phonons' energy, the parabola is fitted where it comes nearest to that, and is rough. In the coupling, a split-off band counts by its Boltzmann factor at 300 K, or is left out if it's over 0.04 eV away and flat in some direction. A polaron's mass is the conductivity mass times the factor that Feynman's whole solution gives for the ellipsoid that best fits its band.", "With so narrow a calculated gap, ε∞ and a light band's mass can be far off, and the polarons' values with them.", "The remaining notes are on the crystal's structure and ground state.", "In our tests on compounds of Rh, Ir, Pd, Pt or Au with oxygen or a halogen, so narrow a gap in r²SCAN was typically 45 to 65% narrower than HSE06's, which may itself be too wide."]}, "run_times": {"this_property": ["r²SCAN DFPT Γ-point phonons, permittivity and Born charges with their ground state (10 atoms, 336 k-points, 1,344-point k-mesh for the field's response in a reduced basis): 13 min on 16 vCPUs (Intel Xeon).", "r²SCAN single point with band energies, 17 runs (10 atoms, 240 k-points): from 6 s (bands at 10 k-points) to 53 s (bands at 169 k-points) on 4 vCPUs (Intel Xeon), summing to 4.5 min.", "Together these used 3.7 vCPU-hours."]}}